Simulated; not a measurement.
{"formula": "AgHg2InTe4", "space_group": "I-42m", "property": "Seebeck coefficient against doping and temperature", "of": {"carriers": "holes"}, "method": {"name": "Boltzmann equation at a constant relaxation time, on r²SCAN's bands with spin–orbit coupling and without rVV10", "program": "The DFT code and BoltzTraP2 26.3.1", "known_error": "In our tests on six undoped semimetals at 300 K, it had the wrong sign in four, and missed the measured coefficients by 9 to 177 μV/K. In later tests with the DFT code on ScAs and WSi₂, whose bands overlap by over 1 eV, it had the right signs, and missed their small coefficients by up to 7 μV/K. In our tests on 18 doped crystals with gaps under 1 eV in r²SCAN, it missed 76 measured coefficients by 24 μV/K in the median, and nine in ten by under 100."}, "notes": ["BoltzTraP2 interpolated the bands from 134 k-points that symmetry leaves distinct, and misses further points near the edges by about 2 meV.", "The undoped values hang on the gap, and the coefficient above all on the assumption that electrons and holes have the same relaxation time.", "Each mass is that of one parabolic band with as many holes and the same conductivity or Seebeck coefficient. Those are of the holes alone, and count the undoped crystal's own among them.", "The values without an axis are for grains of all orientations side by side.", "While one sign of carrier conducts, the coefficient depends on how the relaxation time changes with energy, and not on its length. The second set of values has scattering in proportion to the density of states, which in doped crystals missed measurements by more, nearly always falling short, and sometimes had the wrong sign.", "Doping only moves the Fermi level in the static crystal's bands, which is crude at 10²¹ per cm³. Phonon drag and polarons are left out, and whether the crystal can be so doped or so heated isn't calculated.", "The remaining notes are on the crystal's structure and ground state.", "r²SCAN+rVV10 puts Cu's and Ag's filled d levels too high, so such a compound's gap is typically 0.6 to 1.1 eV too narrow, and can close."], "caution": "Some of these results are doubtful; see the notes after them.", "values": {"net_doping_per_cm3": [1e+18, 1e+19, 1e+20, 1e+21], "seebeck_coefficient_microvolt_per_K": {"300 K": [-23, 192, 93, 30], "600 K": [-50, 94, 159, 61], "900 K": [-51, 21, 193, 88]}, "seebeck_coefficient_with_scattering_by_density_of_states_microvolt_per_K": {"300 K": [-77, -156, 33, 5], "600 K": [-49, -89, -88, 13], "900 K": [-40, -59, -118, 16]}, "seebeck_coefficient_by_axis_microvolt_per_K": {"a": {"300 K": [-23, 194, 93, 30], "600 K": [-51, 94, 159, 59], "900 K": [-53, 19, 192, 85]}, "c": {"300 K": [-25, 188, 93, 30], "600 K": [-49, 93, 159, 63], "900 K": [-48, 23, 194, 93]}}, "conductivity_over_relaxation_time_1e18_per_ohm_m_s": {"300 K": [0.35, 0.6, 5.0, 40], "600 K": [1.1, 1.0, 4.8, 39], "900 K": [2.1, 1.9, 4.8, 38]}, "conductivity_over_relaxation_time_by_axis_1e18_per_ohm_m_s": {"a": {"300 K": [0.34, 0.59, 4.9, 39], "600 K": [1.1, 1.0, 4.8, 39], "900 K": [2.1, 1.9, 4.8, 37]}, "c": {"300 K": [0.37, 0.62, 5.0, 40], "600 K": [1.1, 1.1, 4.9, 40], "900 K": [2.2, 1.9, 4.9, 39]}}, "undoped_seebeck_coefficient_microvolt_per_K": {"300 K": -72, "600 K": -64, "900 K": -58}, "undoped_seebeck_coefficient_with_scattering_by_density_of_states_microvolt_per_K": {"300 K": -55, "600 K": -43, "900 K": -38}, "undoped_seebeck_coefficient_by_axis_microvolt_per_K": {"a": {"300 K": -73, "600 K": -65, "900 K": -59}, "c": {"300 K": -70, "600 K": -62, "900 K": -54}}, "undoped_conductivity_over_relaxation_time_1e18_per_ohm_m_s": {"300 K": 0.43, "600 K": 1.2, "900 K": 2.2}, "undoped_conductivity_over_relaxation_time_by_axis_1e18_per_ohm_m_s": {"a": {"300 K": 0.42, "600 K": 1.2, "900 K": 2.2}, "c": {"300 K": 0.46, "600 K": 1.2, "900 K": 2.2}}, "undoped_carriers_of_each_sign_per_cm3": {"300 K": 6.7e+17, "600 K": 2.8e+18, "900 K": 6.9e+18}, "fermi_level_below_the_valence_band_top_eV": {"300 K": [-0.05, 0.0, 0.11, 0.42], "600 K": [-0.12, -0.06, 0.09, 0.41], "900 K": [-0.18, -0.13, 0.05, 0.39]}, "conductivity_mass_in_electron_masses": {"300 K": [0.53, 0.53, 0.57, 0.71], "600 K": [0.56, 0.57, 0.59, 0.72], "900 K": [0.6, 0.6, 0.62, 0.74]}, "seebeck_mass_in_electron_masses": {"300 K": [0.65, 0.66, 0.71, 0.99], "600 K": [0.71, 0.72, 0.75, 1.0], "900 K": [0.77, 0.78, 0.81, 1.0]}, "highest_power_factor_over_relaxation_time_1e10_W_per_m_K2_s": {"300 K": 4.3, "600 K": 14, "900 K": 30}, "doping_at_that_power_factor_per_cm3": {"300 K": 7e+19, "600 K": 1e+21, "900 K": 1e+21}, "seebeck_coefficient_at_that_power_factor_microvolt_per_K": {"300 K": 112, "600 K": 61, "900 K": 88}, "with_a_coefficient_of_at_least_100_microvolt_per_K": {"highest_power_factor_over_relaxation_time_1e10_W_per_m_K2_s": {"600 K": 14, "900 K": 29}, "doping_at_that_power_factor_per_cm3": {"600 K": 3e+20, "900 K": 7e+20}, "seebeck_coefficient_at_that_power_factor_microvolt_per_K": {"600 K": 101, "900 K": 100}}, "gap_of_these_bands_eV": 0.01}, "structure": {"cell": {"a": 6.5, "c": 12.903}, "sites": [["Ag", "2a", 0, 0, 0], ["Hg", "4d", 0, 0.5, 0.25], ["In", "2b", 0, 0, 0.5], ["Te", "8i", 0.2475, 0.2475, 0.1223]], "relaxed_in": "r²SCAN+rVV10", "starting_structure": "a calculated one, made by putting other elements into a structure from the Materials Project or the Crystallography Open Database and relaxing it with the learned potential PET-OMat"}, "ground_state": {"method": "r²SCAN+rVV10", "program": "dft", "energy_above_hull_meV_per_atom": 1, "magnetic_order": "none"}, "notes_on_the_results": {"notes": ["The undoped crystal's own electrons and holes change the coefficient by 10 μV/K or more up to 10¹⁹ per cm³ at 300 K, up to 10¹⁹ at 600 K and up to 10²⁰ at 900 K, and the second set's often at heavier doping and lower temperature too. Those values, of which some even have their sign reversed, hang on the gap, and on giving electrons and holes the same relaxation time. r²SCAN usually makes a gap too narrow. HSE06 gives these bands a gap of 0.25 eV.", "The bands have next to no gap or overlap, against a gap of 0.08 eV without spin–orbit coupling. A narrow gap or an overlap can change much with the method, and these results with it.", "Within 0.3 eV of their top, the valence bands have maxima at a point near k = (0.03, 0.03, 0) (one valley) and at Γ (one valley, 0.13 eV lower). Here k is in the reciprocal axes of the conventional cell. Valleys with a barrier of under 15 meV between them count as one.", "The highest power factor is sought among the dopings of 10¹⁷ to 10²¹ per cm³ that give the coefficient the carriers' own sign, and leave the Fermi level within 0.5 eV of the gap. At 600 and 900 K it is still rising at one of those limits. At 600 and 900 K its coefficient is under 100 μV/K in size, so the carriers' own conduction of heat would leave a poor thermoelectric."]}, "run_times": {"this_property": ["r²SCAN single point, 2 runs (8 atoms): 7 s (32 k-points) and 47 s (392 k-points) on 4 vCPUs.", "r²SCAN single point with band energies (8 atoms, 200 k-points, bands at 90 k-points): 15 s on 16 vCPUs (AMD EPYC).", "r²SCAN single point with band energies, 2 runs (8 atoms, 200 k-points, bands at 3 k-points): 22 s each on 4 vCPUs (AMD EPYC).", "r²SCAN+SOC single point with band energies, 4 runs (8 atoms, 200 k-points): from 30 s (bands at 8 k-points) to 55 s (bands at 64 k-points) on 16 vCPUs (AMD EPYC), summing to 2.7 min.", "BoltzTraP2, band interpolation and Boltzmann transport (8 atoms, 8 bands, 134 irreducible k-points): 4 s on 4 vCPUs (AMD EPYC).", "BoltzTraP2, band interpolation and search for valleys (8 atoms, 8 bands, 134 irreducible k-points): 5 s on 4 vCPUs (AMD EPYC).", "Together these used 55 vCPU-minutes."]}}